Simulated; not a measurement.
{"formula": "PbIBr", "space_group": "Pnma", "property": "point defect", "of": {"defect": "Tl on Pb's site"}, "method": {"name": "r²SCAN+rVV10 supercell at one k-point, searched from several starting structures in PBEsol, corrected for its size, and set against HSE06's band edges", "program": "VASP 6.6.1, with our DFT code for the band edges and the permittivity, and pydefect 0.10.1 for the correction", "known_error": "Twenty-four acceptors' levels were 0.26 eV from measured ones on average, and mostly too deep, and localised holes were up to 0.8 eV too deep; formation energies were 0.5 eV off for Schottky and Frenkel pairs, nearly all in halides, and a like calculation of neutral oxygen vacancies was 0.8 eV off."}, "notes": ["Charges from +1 to −1 were calculated, in a supercell of 48 atoms whose images lie 12.4 Å apart. There, at one mean-value k-point, away from Γ, VASP relaxed nine defect structures with PBEsol, and then, with r²SCAN+rVV10, the best at each charge that the defect held. A relaxation stops, often at its first step in the second functional, once it is predicted to gain under 4 meV more in the first or 8 meV in the second, and that gain is counted. One that runs out of steps may have up to 50 meV left. The size correction (after Kumagai and Oba) uses a static permittivity of 22 to 60 by axis.", "Spin–orbit coupling is left out, and could move a level in the 6p shell of Tl by half an eV or more, though hardly one in its 6s shell.", "The remaining notes are on the crystal's structure and ground state.", "Without spin–orbit coupling, the gap in r²SCAN+rVV10 of a halide of Tl or Pb is typically about 10% too narrow.", "With spin–orbit coupling a gap in r²SCAN+rVV10 is usually too narrow, so it needn't be nearer the real one than the gap without."], "caution": "Some of these results are doubtful; see the notes after them.", "values": {"host_band_gap_eV": 3.26, "stable_charges": [1, 0, -1], "transition_levels": [{"charges": "+1/0", "above_valence_band_eV": 0.45, "below_conduction_band_eV": 2.81}, {"charges": "0/-1", "above_valence_band_eV": 0.54, "below_conduction_band_eV": 2.72, "kind": "hole localised at the defect"}], "formation_energy_with_fermi_level_at_valence_band_top_eV": {"+1": 1.31, "0": 1.76, "-1": 2.3}, "formation_energy_with_fermi_level_in_mid_gap_eV": 0.67, "growth_for_these_energies": {"favours_the_defect": "most", "chemical_potentials_from_elements_at_0_K_eV": {"Tl": -0.51, "Pb": -0.08}, "in_equilibrium_with": ["I₂ gas at 1000 K and 1 bar", "solid PbI₂ from the Materials Project", "solid TlPb₂Br₅ from the Materials Project"]}, "unpaired_electrons": {"+1": 0, "0": 1, "-1": 0}, "capture_of_a_carrier": {"charge_before": 0, "captures": "electron", "zero_phonon_line_eV": 2.72, "relaxation_energy_eV": 0.78, "mean_phonon_energy_meV": 10, "huang_rhys_factor": 74.9, "classical_barrier_to_nonradiative_capture_eV": 1.19, "emission_peak_if_radiative_eV": 1.93, "emission_width_at_300_K_eV": 0.48}}, "structure": {"cell": {"a": 8.664, "b": 4.443, "c": 10.485}, "sites": [["Pb", "4c", 0.1639, 0.25, 0.1546], ["I", "4c", 0.0004, 0.25, 0.6708], ["Br", "4c", 0.3428, 0.25, 0.4464]], "relaxed_in": "r²SCAN+rVV10", "starting_structure": "a calculated one from the Materials Project"}, "ground_state": {"method": "r²SCAN+rVV10", "program": "our DFT code", "energy_above_hull_meV_per_atom": 0, "magnetic_order": "none"}, "notes_on_the_results": {"notes": ["Aligned by the mean electrostatic potential, HSE06's valence-band top lies 0.30 eV below r²SCAN+rVV10's, and its conduction-band bottom 0.11 eV above r²SCAN+rVV10's, whose gap is 2.84 eV with the supercell's settings. These values leave out spin–orbit coupling, which narrows the ground state's gap by 0.75 eV. Unless it is said below, a deep level stays put while those edges move, so its depth changes by that edge's shift.", "At the level (0/−1) the hole is localised on a pair of I that were 4.10 Å apart. Its energy is taken from the orbital that it empties, in the distorted cell with that orbital filled, since r²SCAN would spread it out, and moves with the valence-band top from r²SCAN to HSE06.", "At a charge of −1, it has 4 Br at 3.23 to 3.37 Å and 4 I at 3.44 to 3.58 Å, where Pb had 4 Br at 2.98 to 3.43 Å and 4 I at 3.21 to 3.66 Å. At a charge of +1, it has 3 Br at 2.70 to 2.82 Å and 2 I at 2.94 Å, where Pb had 4 Br at 2.98 to 3.43 Å and 4 I at 3.21 to 3.66 Å (of which 2 I are now 4.19 to 4.22 Å away and 1 Br is now 4.00 Å away), and lies 0.7 Å off the site. At a charge of 0 the defect has the localised hole. It is shared by two I, which close from 4.10 to 3.53 Å and hold 42% of its orbital each.", "At a charge of 0 the defect can capture an electron from the conduction-band bottom, which frees 2.72 eV. The atoms then move, by 9.1 amu^½ Å in mass-weighted distance, and give 0.78 eV to phonons, so the emission peaks at 1.93 eV. Of that relaxation, 0.23 eV is the correction for the cell's size, mostly for the ions' polarisation beyond it. The motion and its forces are only those within the cell. By the forces that set off that motion, the phonons' mean energy is 10 meV, and so the Huang–Rhys factor is 75. That makes the band 0.21 eV wide at half its height in the cold, and 0.48 eV at 300 K. The two states' parabolas cross 1.2 eV up, which is the classical barrier to capture without light. Any error in HSE06's gap passes into these energies. Stiff modes rule the phonons' mean energy, so the Huang–Rhys factor is a lower bound. In our tests in GaN, this method's emission peaks were 0.15 to 0.9 eV too low.", "By this method a hole also traps itself in the perfect crystal, by 0.27 eV, so no more than the rest of its depth binds it to the defect.", "Br₂ and I₂ are taken as no richer than at 1000 K and 1 bar, and all else is at 0 K. With the Fermi level less than 0.96 eV below the conduction-band bottom its energy is below zero, so it would form until it had pushed the Fermi level back.", "The charge 0 is stable by only 0.05 eV, which is within this method's error, so it may not be stable at all. Only the nearest neighbours are listed, so longer bonds may be left out. In such a compound of Pb, HSE06's gap may be too wide as well as too narrow, and the levels' depths err with it. The edges' error also passes into the formation energies of charged states, and of those with a shallow or localised carrier."]}, "run_times": {"this_property": ["Our DFT code, r²SCAN single point, 2 runs (12 atoms): 7 s (45 k-points) and 16 s (108 k-points) on 4 vCPUs (AMD EPYC).", "Our DFT code, r²SCAN single point with band energies, 3 runs (12 atoms): from 15 s (45 k-points, bands at 64 k-points) to 43 s (72 k-points, bands at 4 k-points) on 4 vCPUs, summing to 81 s.", "Our DFT code, r²SCAN single point with band energies (12 atoms, 45 k-points, bands at 27 k-points): 3 s on one H100 GPU.", "Our DFT code, HSE06 single point with band energies (12 atoms, 45 k-points, bands at 7 k-points): 3.0 min on 16 vCPUs (Intel Xeon).", "Our DFT code, r²SCAN DFPT Γ-point phonons, permittivity and Born charges with their ground state (12 atoms, 45 k-points, 84-point k-mesh for the density and further k-points of its own for the field's response): 6 s on one H100 GPU.", "Our DFT code, r²SCAN DFPT Γ-point phonons with their ground state (12 atoms, 96 k-points): 46 s on 16 vCPUs (AMD EPYC).", "pydefect, finite-size charge corrections, 19 runs: 2 to 3 s each on 4 vCPUs, summing to 44 s.", "Its runs, timed or not, include those on the perfect crystal, and any on an element, but not those behind its hull of competing phases."]}}